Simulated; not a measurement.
{"formula": "Nb5Si3", "space_group": "I4/mcm", "property": "surface energy and work function", "of": {"face": "(1 1 2)", "terminations": ["Nb, with 4 Si at 0.13 Å beneath it as cut", "Si, with 2 Nb at 0.15 Å beneath it as cut"]}, "method": {"name": "r²SCAN on a slab", "program": "dft", "known_error": "In our r²SCAN tests, work functions were 0.2 eV too low on average and up to 0.7 (37 faces of 16 crystals), and five elements' mean surface energies within 21% of measurement; compounds' are untested."}, "notes": ["The surface stress is rough: in our test on one face of a metal, it went from 0.8 to 1.9 N/m with the mesh and the thickness.", "The cut breaks 27.0 Nb–Si (2.59 to 2.97 Å), 25.6 Nb–Nb (2.87 to 3.47 Å) and 1.4 Si–Si (2.40 Å) bonds per nm², for the two new faces together.", "The slab's two sides differ, so its energy and stress are their means, and any pair of numbers is in the order of the terminations.", "The slab is bare and stoichiometric. A learned potential (PET-OMat) chose its cut and starting positions, from which r²SCAN relaxed it, with its middle held. A reconstruction may have been missed, and no other thickness was tried."], "caution": "The crystal's structure or ground state is in some doubt; see the notes after the results.", "structure": {"cell": {"a": 6.586, "c": 11.882}, "sites": [["Nb", "4c", 0, 0, 0], ["Nb", "16l", 0.1664, 0.6664, 0.1487], ["Si", "4a", 0, 0, 0.25], ["Si", "8h", 0.3713, 0.8713, 0]], "relaxed_in": "r²SCAN", "starting_structure": "a measured one from the Crystallography Open Database", "slab": {"atoms": 48, "thickness_A": 11.0, "surface_cell": {"a": 7.55, "b": 9.31, "gamma": 90.0}}}, "values": {"mean_surface_energy_J_per_m2": 2.4, "work_function_eV": [4.51, 4.29], "mean_tensile_surface_stress_averaged_over_directions_N_per_m": 2.4, "outer_atoms_move_out_from_slab_middle_A": [{"Nb": -0.29}, {"Si": 0.23}]}, "ground_state": {"method": "r²SCAN", "program": "dft", "energy_above_hull_meV_per_atom": 0, "magnetic_order": "none"}, "notes_on_the_results": {"notes": ["Another cut of this face gives 2.6 J/m².", "Another cut of this face gives 2.63 J/m², as the mean of its two sides.", "The remaining notes are on the crystal's structure and ground state.", "Learned potentials relaxed some other structures of this formula and put them higher, and DFT didn't calculate them, so one may still be lower."]}, "run_times": {"this_property": ["The learned potential PET-OMat, first guess at the structure, which DFT may not use (16 atoms): 7 s on 4 vCPUs (Intel Xeon).", "The learned potential PET-OMat, screening and relaxations of candidate slabs, 4 runs (at most 112 atoms): from 42 s (1 face) to 2.9 min (13 faces) on 16 vCPUs (AMD EPYC), summing to 5.6 min.", "r²SCAN relaxation in a fixed cell, 8 runs (cell with vacuum): from 83 s (32 atoms, 36 k-points, 4 steps) to 30 min (96 atoms, 12 k-points, 7 steps) on 16 vCPUs, summing to 78 min.", "r²SCAN single point, 15 runs: from 18 s (16 atoms, 864 k-points) to 6.2 min (96 atoms, 24 k-points, cell with vacuum) on 16 vCPUs, summing to 30 min.", "Together these used 30 vCPU-hours.", "These runs were for 8 cuts of its faces together."]}}